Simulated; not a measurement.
{"material": "amorphous Hf₅₂Ti₄₈ oxide", "family": "amorphous high-κ oxides", "design": {"base": "Hf", "second": "Ti", "second_percent": 48, "third": null, "third_percent": 0, "fourth": null, "fourth_percent": 0, "nitrogen": 0}, "nominal_atomic_percent": {"Hf": 17.33, "O": 66.67, "Ti": 16.0}, "method": "One cell of this glass, which learned potentials quenched from the melt and DFT then relaxed. One cell's values scatter about the glass's. Springs kept the hot anions from pairing. So fast a quench leaves more disorder than a real glass has, and the composition may really crystallise or unmix. VASP then calculated the cells in r²SCAN+rVV10 at one k-point, without spin. A cell counts as relaxed if no force is over 0.15 eV/Å. A learned potential proposes how the ions follow a strain or a field, and directions in which it slides are pinned. That can leave one cell's modulus a fifth too high. The moduli are Voigt's averages, an upper bound. Neighbours are counted within 1.32 times the cation's usual distance to its three nearest anions, and their means are over the cations. The mean bond length averages each kind of bond's median. The formation energy is from the elements' crystals and molecules, whose runs had their own cutoff and k-meshes, with no correction. The electrons' responses are plain r²SCAN's. The spectrum is of independent electrons on a finer mesh, with the empty bands raised by HSE06's shift. Tauc's line is fitted where α is 30,000 to 200,000 per cm, and no gap is given where it ends well below the cells' lowest transitions. The index is at 633 nm, from ε∞ in a finite field, with that spectrum's dispersion.", "check_against_measurements": {"summary": "Against measurements on dense films and bulk glasses of oxides and oxynitrides, this method's mean error, and its root-mean-square error in a change, were: density 1% low and 5% (45 cases); Young's modulus 18% low and 21% (29 cases); index 1% high and 3% (34 cases); dielectric constant κ 3% low and 37% (76 cases); Tauc gap 13% low and 23% (31 cases, and 1 with no value). Over amorphous materials of all sorts, they were 1% high and 2% for 50 bond lengths, and 1% high and 13% for 53 coordination numbers. No formation energy or thermal conductivity was compared.", "properties": {"density": {"bar": "met", "least_change_taken_as_resolved": "12%"}, "Young's modulus": {"bar": "missed, with an error in a change of 21% (23% among films), against a bar of 11% and 64% for predicting no change", "least_change_taken_as_resolved": "26%"}, "refractive index": {"bar": "missed, with an error in a change of 4.1% among films, against a bar of 3.5% and 19% for predicting no change", "least_change_taken_as_resolved": "7%"}, "dielectric constant κ": {"bar": "missed, with an error in a change of 37% (45% among films), against a bar of 15% and 90% for predicting no change", "least_change_taken_as_resolved": "57%"}, "Tauc gap": {"bar": "missed, with an error in a change of 23%, against a bar of 9% and 39% for predicting no change", "least_change_taken_as_resolved": "26%"}, "mean bond length": {"bar": "missed, with an error in a change of 2.7% among films, against a bar of 2% and 22% for predicting no change", "least_change_taken_as_resolved": "4%"}, "mean coordination number": {"bar": "missed, with an error in a change of 13% (15% among films), against a bar of 10% and 69% for predicting no change", "least_change_taken_as_resolved": "17%"}}}, "atoms_in_the_cell": {"Hf": 17, "O": 66, "Ti": 16}, "density_g_per_cm3": 6.537, "youngs_modulus_gpa": 102.17, "mean_coordination": 5.788, "mean_bond_length_angstrom": 2.025, "formation_energy_ev_per_atom": -3.507, "bulk_modulus_gpa": 108.973, "shear_modulus_gpa": 38.017, "failures": [], "structure_from_the_learned_potential": {"cubic_cell_side_angstrom": 10.723, "positions_angstrom": {"Hf": [[9.156, 4.742, 2.624], [8.81, 7.738, 4.031], [9.85, 3.232, 5.361], [7.083, 0.873, 4.123], [8.476, 7.739, 7.226], [5.566, 8.53, 8.83], [1.161, 3.044, 8.588], [4.191, 2.463, 9.501], [4.897, 10.305, 0.949], [0.834, 5.771, 10.643], [2.692, 4.064, 5.865], [1.595, 0.732, 10.49], [0.695, 8.613, 8.245], [6.759, 4.184, 10.682], [1.586, 3.029, 2.348], [9.509, 0.131, 6.55], [8.191, 10.203, 9.691]], "O": [[7.218, 6.13, 0.001], [8.876, 6.156, 8.511], [10.417, 1.282, 5.108], [6.28, 10.282, 10.162], [5.827, 5.707, 4.502], [8.475, 3.459, 1.21], [0.698, 10.13, 1.146], [4.211, 8.048, 5.063], [3.05, 5.898, 6.827], [2.839, 6.339, 10.22], [8.003, 3.055, 9.497], [1.874, 9.762, 9.378], [3.193, 3.738, 8.043], [8.452, 6.627, 5.605], [1.588, 7.388, 1.591], [4.577, 3.638, 5.611], [3.65, 0.776, 0.125], [10.611, 7.272, 6.932], [1.384, 2.593, 6.595], [6.235, 2.663, 3.868], [7.916, 6.382, 2.704], [2.517, 5.583, 4.389], [3.301, 9.297, 1.887], [3.608, 2.844, 2.2], [0.774, 10.478, 6.881], [5.895, 10.492, 5.177], [2.278, 2.895, 10.394], [2.388, 8.472, 7.076], [3.162, 0.459, 5.948], [9.763, 3.555, 7.432], [4.662, 8.439, 10.67], [10.615, 3.939, 10.217], [8.812, 8.822, 0.547], [8.085, 1.693, 5.798], [6.05, 4.497, 1.944], [2.624, 1.305, 8.567], [0.368, 4.864, 5.789], [1.447, 4.928, 1.779], [5.693, 0.681, 2.425], [8.943, 0.682, 0.35], [9.535, 9.373, 8.188], [4.94, 4.433, 9.702], [0.382, 1.92, 1.211], [0.06, 1.496, 9.352], [8.777, 9.275, 5.59], [10.238, 8.921, 3.024], [8.248, 0.735, 8.094], [6.506, 8.282, 6.884], [1.665, 0.089, 3.633], [1.088, 5.201, 8.532], [8.302, 4.096, 4.355], [4.443, 6.748, 2.131], [8.452, 0.104, 2.945], [10.303, 6.285, 3.527], [5.671, 2.437, 0.364], [10.598, 3.535, 3.399], [9.717, 5.977, 0.839], [7.029, 4.007, 6.845], [0.084, 7.44, 9.786], [6.766, 8.229, 3.725], [5.738, 2.03, 8.25], [4.519, 9.947, 7.997], [7.561, 8.253, 9.145], [2.158, 2.666, 4.297], [4.921, 6.728, 8.418], [1.68, 7.963, 4.139]], "Ti": [[6.281, 4.058, 5.22], [10.382, 5.418, 7.381], [3.401, 7.552, 0.977], [6.071, 6.187, 2.843], [2.868, 10.436, 7.56], [9.614, 2.513, 10.721], [5.86, 8.728, 5.228], [7.388, 2.463, 7.799], [3.676, 5.537, 8.702], [1.483, 9.322, 2.725], [8.744, 6.987, 10.328], [1.35, 6.319, 3.198], [5.308, 2.634, 2.184], [9.559, 10.081, 1.696], [1.635, 1.119, 5.238], [2.726, 7.327, 5.654]]}}, "structure_relaxed_by_dft": {"cubic_cell_side_angstrom": 10.725, "positions_angstrom": {"Hf": [[9.169, 4.757, 2.627], [8.818, 7.753, 4.044], [9.849, 3.221, 5.359], [7.061, 0.853, 4.12], [8.477, 7.745, 7.231], [5.576, 8.545, 8.826], [1.146, 3.03, 8.578], [4.177, 2.466, 9.51], [4.894, 10.309, 0.936], [0.831, 5.766, 10.646], [2.697, 4.061, 5.864], [1.589, 0.727, 10.491], [0.695, 8.624, 8.245], [6.746, 4.184, 10.679], [1.586, 3.033, 2.337], [9.524, 0.133, 6.561], [8.197, 10.205, 9.691]], "O": [[7.218, 6.125, 0.02], [8.877, 6.158, 8.518], [10.433, 1.276, 5.119], [6.279, 10.282, 10.154], [5.859, 5.71, 4.477], [8.481, 3.465, 1.209], [0.692, 10.121, 1.137], [4.22, 8.014, 5.081], [3.02, 5.894, 6.836], [2.833, 6.331, 10.222], [7.986, 3.053, 9.502], [1.874, 9.758, 9.39], [3.183, 3.731, 8.044], [8.436, 6.631, 5.605], [1.593, 7.389, 1.592], [4.593, 3.663, 5.614], [3.647, 0.776, 0.111], [10.606, 7.275, 6.939], [1.378, 2.596, 6.582], [6.251, 2.659, 3.874], [7.926, 6.393, 2.714], [2.516, 5.58, 4.391], [3.298, 9.305, 1.872], [3.614, 2.867, 2.204], [0.781, 10.468, 6.901], [5.877, 10.496, 5.204], [2.266, 2.898, 10.409], [2.393, 8.481, 7.074], [3.163, 0.474, 5.954], [9.783, 3.538, 7.442], [4.644, 8.454, 10.654], [10.614, 3.928, 10.224], [8.797, 8.821, 0.551], [8.097, 1.675, 5.773], [6.064, 4.486, 1.941], [2.602, 1.317, 8.574], [0.368, 4.864, 5.794], [1.432, 4.932, 1.779], [5.695, 0.681, 2.422], [8.947, 0.679, 0.352], [9.536, 9.386, 8.203], [4.939, 4.431, 9.697], [0.381, 1.906, 1.219], [0.051, 1.481, 9.351], [8.817, 9.264, 5.604], [10.259, 8.918, 3.01], [8.24, 0.733, 8.09], [6.516, 8.315, 6.898], [1.67, 0.096, 3.616], [1.08, 5.191, 8.542], [8.315, 4.107, 4.356], [4.452, 6.759, 2.118], [8.451, 0.083, 2.956], [10.304, 6.293, 3.542], [5.664, 2.439, 0.365], [10.601, 3.537, 3.4], [9.722, 5.972, 0.839], [7.054, 3.993, 6.838], [0.078, 7.437, 9.785], [6.789, 8.273, 3.735], [5.724, 2.03, 8.244], [4.506, 9.957, 8.01], [7.571, 8.251, 9.151], [2.164, 2.672, 4.291], [4.91, 6.745, 8.428], [1.699, 7.974, 4.132]], "Ti": [[6.302, 4.064, 5.212], [10.386, 5.416, 7.386], [3.404, 7.556, 0.966], [6.088, 6.175, 2.814], [2.864, 10.456, 7.564], [9.601, 2.515, 0.011], [5.862, 8.729, 5.236], [7.379, 2.448, 7.806], [3.67, 5.537, 8.697], [1.491, 9.322, 2.7], [8.743, 6.993, 10.333], [1.349, 6.322, 3.205], [5.313, 2.63, 2.191], [9.555, 10.077, 1.697], [1.645, 1.119, 5.215], [2.716, 7.335, 5.664]]}}, "run_times": ["melt and quench on the learned potential PET-MAD-S 1.6 (with VASP's single points, to correct its pressure), 6 runs (99 to 102 atoms): 5,381 to 8,216 s each on 4 vCPUs (AMD EPYC, Intel Xeon).", "r²SCAN+rVV10 relaxation in VASP, 6 runs (99 to 102 atoms): 677 to 2,479 s each on 16 vCPUs (AMD EPYC, Intel Xeon).", "r²SCAN response to a field in VASP, 4 runs (99 to 102 atoms): 1,191 to 2,645 s each on 16 vCPUs (AMD EPYC, Intel Xeon).", "r²SCAN+rVV10 force constants in VASP, 4 runs (99 to 102 atoms): 736 to 1,477 s each on 16 vCPUs (AMD EPYC, Intel Xeon).", "r²SCAN+rVV10 elastic constants in VASP, 5 runs (99 to 102 atoms): 1,057 to 3,482 s each on 16 vCPUs (AMD EPYC, Intel Xeon).", "HSE06 levels in VASP, 4 runs (99 to 102 atoms): 212 to 392 s each on 16 vCPUs (AMD EPYC, Intel Xeon).", "r²SCAN optical spectrum in VASP, 4 runs (99 to 102 atoms): 498 to 1,059 s each on 16 vCPUs (AMD EPYC, Intel Xeon).", "r²SCAN+rVV10 elastic constants in VASP, with no result: 1,306 s on 16 vCPUs (AMD EPYC)."]}